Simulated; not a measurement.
{"formula": "K3Y2PuSe6", "space_group": "C2/m", "property": "band gap", "method": {"name": "HSE06, without phonons or spin–orbit coupling", "program": "dft", "known_error": "We have no test on such magnets, and in our tests on four magnetic dioxides of actinides HSE06 missed the measured gap by 0.3 eV on average."}, "notes": ["The least direct gap is taken within one spin.", "Spin–orbit coupling, which is left out, splits a partly filled f shell, and may change this gap markedly.", "Coordinates of k are in the reciprocal axes of the conventional cell.", "The remaining notes are on the crystal's structure and ground state.", "A partly filled 5f shell has several states in r²SCAN, and a calculation can end in one that is up to 0.1 eV per atom above the lowest, with another gap and another ranking of the magnetic orders.", "r²SCAN puts the filled 5f levels of plutonium too high and the empty ones too low, so the real gap may be much wider than r²SCAN's.", "r²SCAN+rVV10 can choose the wrong magnetic order, or give one to a crystal that really has none."], "caution": "The crystal's structure or ground state is in some doubt; see the notes after the results.", "structure": {"cell": {"a": 7.321, "b": 12.634, "c": 7.922, "beta": 107.92}, "sites": [["K", "2a", 0, 0, 0], ["K", "4g", 0, 0.3342, 0], ["Y", "4h", 0, 0.1667, 0.5], ["Pu", "2d", 0, 0.5, 0.5], ["Se", "4i", 0.2306, 0, 0.7087], ["Se", "8j", 0.239, 0.3309, 0.7087]], "relaxed_in": "r²SCAN+rVV10", "starting_structure": "a calculated one from the Alexandria database"}, "values": {"band_gap_eV": 2.28, "gap_type": "indirect", "valence_top_at": "Γ", "conduction_bottom_at": "zone-boundary point k = (0, 1, 0)", "least_direct_gap_eV": 2.77, "least_direct_gap_at": "Γ", "band_gap_with_spin_orbit_eV": null}, "ground_state": {"method": "r²SCAN+rVV10", "program": "dft", "energy_above_hull_meV_per_atom": 1, "band_gap_eV": 0.99, "band_gap_with_spin_orbit_eV": 0.86, "magnetic_order": "ferromagnetic", "kind_of_order_is_decided_in_this_method": false}, "notes_on_the_results": {"notes": ["Both edges belong to the majority spin.", "HSE06 with spin–orbit coupling isn't set up here for magnets. The change that the coupling makes in r²SCAN+rVV10 would leave a gap of 2.15 eV, but what it does to this partly filled shell there needn't hold in HSE06.", "The remaining notes are on the crystal's structure and ground state.", "The ground state's moments on plutonium are the spins alone, without the orbital moments that spin–orbit coupling brings. The real moments on plutonium, and their order, may be quite different, or they may vanish.", "The magnetic order is undecided, since the lowest states are too close to rank with confidence. The spins lie 7.3 Å or more apart and hardly couple, so they would be paramagnetic at all but the lowest temperatures."]}, "run_times": {"this_property": ["HSE06 single point with band energies, 2 runs (12 atoms, 3×3×3 k-mesh, bands at 9 k-points, spin-polarised): 6.3 to 9.7 min each on 16 vCPUs (Intel Xeon).", "PBEsol+U single point, 2 runs (12 atoms, 8 k-points, spin-polarised): 18 to 38 s each on 4 vCPUs (Intel Xeon).", "PBEsol+U search for the lowest filling of the orbitals (12 atoms, 8 k-points, spin-polarised, light settings): 96 s on 4 vCPUs (Intel Xeon).", "Together these used 4.4 vCPU-hours."]}}